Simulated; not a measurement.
{"formula": "BiPdF6", "space_group": "Fm-3m", "property": "band gap", "method": {"name": "HSE06, without phonons or spin–orbit coupling", "program": "dft", "known_error": "In our tests HSE06 and r²SCAN disagreed on which magnets are half-metals, as on Co₂MnSi and Co₂FeSi, and we have no test of one spin's gap against measurement."}, "notes": ["HSE06 exaggerates a metal's splitting of the spins, and can make a half-metal of one that really has no such gap, or no moments.", "The calculation keeps the crystal's symmetry, so it could miss a gap that needs orbitals or charges to order, or atoms to pair.", "Spin–orbit coupling, which is left out, can open a gap in a partly filled 4d or 5d shell.", "The remaining notes are on the crystal's structure and ground state.", "Without a U, r²SCAN can turn an insulating oxide or halide with moments into a metal.", "r²SCAN can give a metal moments that are too large, or that the real one lacks, and can choose the wrong order."], "caution": "The crystal's structure or ground state is in some doubt; see the notes after the results.", "structure": {"cell": {"a": 8.494}, "sites": [["Bi", "4a", 0, 0, 0], ["Pd", "4b", 0.5, 0.5, 0.5], ["F", "24e", 0.2604, 0, 0]], "relaxed_in": "r²SCAN", "starting_structure": "a calculated one from the Alexandria database"}, "values": {"band_gap_eV": 0.0, "gap_of_one_spin_eV": 2.88, "sizes_of_the_largest_moments_within_atomic_spheres_μB": {"Pd": 0.73}}, "ground_state": {"method": "r²SCAN", "program": "dft", "energy_above_hull_meV_per_atom": 95, "band_gap_eV": 0.0, "band_gap_with_spin_orbit_eV": 0.0, "magnetic_order": "ferromagnetic"}, "notes_on_the_results": {"notes": ["The valence and conduction bands overlap, by at least 0.24 eV.", "It is a half-metal in HSE06: the minority spin has a gap of 2.88 eV, with the Fermi level about 1.9 eV above the gap's lower edge.", "In r²SCAN it is a half-metal too.", "The remaining notes are on the crystal's structure and ground state.", "A distortion to a lower symmetry strains the crystal by up to 0.4% and shifts atoms by up to 0.02 Å, which is averaged out in the structure that is given."]}, "run_times": {"this_property": ["HSE06 single point with band energies, 2 runs (8 atoms, 5×5×5 k-mesh, bands at 10 k-points, spin-polarised): 37 to 47 s each on 16 vCPUs (AMD EPYC).", "PBEsol+U single point, 2 runs (8 atoms, 16 k-points, spin-polarised): 5 to 6 s each on 4 vCPUs (AMD EPYC).", "PBEsol+U search for the lowest filling of the orbitals (8 atoms, 16 k-points, spin-polarised, light settings): 31 s on 4 vCPUs (AMD EPYC).", "Together these used 25 vCPU-minutes."]}}